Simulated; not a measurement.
{"material": "amorphous SiO₂/largely crystalline HfO₂ with an oxide layer of 50% Dy and 50% In, at 3.6×10¹⁴ cations/cm²", "family": "thinner and thicker dipole layers between amorphous silica and largely crystalline hafnia", "design": {"dopant": "Dy", "codopant": "In", "share": 50, "cations": 4}, "added_cations_1e14_per_cm2": {"Dy": 1.81, "In": 1.81}, "method": "Learned potentials made this structure. NEP89 quenched the two films, and PET-MAD relaxed them, and then, with every mass set to 25 u, melted the middle of the stack at 5000 K, held it at 3200 K for 4.5 ps, cooled it to 1400 K in 9 ps and then to 100 K, and relaxed it. r²SCAN in our DFT code at 500 eV (PAW, Γ point, dipole correction) then relaxed it for up to 12 steps, towards 0.12 eV/Å. Atoms tagged 0 stayed where the potentials put them, and those tagged 2 moved as one body. The undoped stacks' and crystalline oxides' values were calculated beforehand in our DFT code, with the same PAW files. A threshold shift is the vacuum step of a blank, which is the same stack with a layer of HfO₂, less this stack's. The learned potential is poor for open 4f shells, so it melted Y in place of Dy, and only the DFT relaxation tells the two apart. There Dy is trivalent, with its 4f electrons held in the core, so their levels are left out of the gap. The blank's layer has as many cations as this one. What HSE06 adds to the blank is taken from a blank with eight. No cell was tested for whether bonds still join the silica to the hafnia.", "check_against_measurements": "At this dose the method failed its check. With La, Al and Y, mean shifts from the blank were 0.165 V off, where predicting no shift gives 0.166, though the three came out in the measured order. From the stack with no layer, which wasn't the check's zero, they were 0.05 V off. The measured values were interpolated or scaled from other doses, and the other elements and quantities are unchecked at this one. Measured with Dy alone, in other stacks: about −0.25 V from a 1 nm cap, of which an unknown share reached the interface (Van Elshocht et al., Journal of Vacuum Science and Technology B 27, 209, 2009). No measured shift was compared for In.", "limits": "There is no silicon channel, gate metal or fixed charge, and the layer was put at the interface by hand. The potentials have no explicit long-range electrostatics. PET-MAD's energies favour large dipoles more than r²SCAN's do, so it probably exaggerates differences between layers. The slab's free faces can set its gap. The melt's height is fixed by an assumed volume for each oxide, which the added thickness mostly repeats.", "note": "This is one small glass. Its step scatters from glass to glass by 0.6 to 1.2 V, depending on the layer, so only the mean of many is a prediction. A state's shares are as our DFT code divides it among the atoms, and another division would give other shares.", "caution": "Some of these results are doubtful; see the notes after them.", "zero_of_the_shifts": "The blank only adds HfO₂ to HfO₂, which should shift nothing, yet its vacuum step lies 0.21 ± 0.05 V from that of the stack with no layer, for an unknown cause. So the zero of these shifts is unsure by about that much, and those from the blank were mostly more negative than the measured ones. This layer's mean shift is negative from the blank and positive from the stack with no layer, so the calculation doesn't show which way it moves a threshold.", "threshold_shift_of_all_cells_V": {"mean": -0.118, "standard_error": 0.064, "cells": 128, "mean_from_the_stack_with_no_layer": 0.095}, "r2SCAN": {"vacuum_step_hafnia_less_silica_eV": -1.552, "slab_gap_eV": 3.666, "highest_filled_state_shares": {"O": 0.95, "Si": 0.0, "Hf": 0.05, "In": 0.0, "Dy": 0.0}, "lowest_empty_state_shares": {"O": 0.52, "Si": 0.01, "Hf": 0.2, "In": 0.26, "Dy": 0.01}, "threshold_shift_V": 0.105, "largest_force_left_eV_per_angstrom": 0.477, "dopants": {"Dy": {"effective_coordination_number": 5.39, "oxygen_bond_angstrom": 2.252, "share_of_its_oxygens_on_Si": 0.2, "share_of_its_oxygens_on_Hf": 0.7}, "In": {"effective_coordination_number": 3.83, "oxygen_bond_angstrom": 2.078, "share_of_its_oxygens_on_Si": 0.5, "share_of_its_oxygens_on_Hf": 0.62}}, "Si_O_Si_bridges": 44, "oxygens_on_one_Si": 8, "O_O_bonds": 0}, "structure_from_the_learned_potentials": {"cell_angstrom": [10.5, 10.5, 28.0], "elements": "O Si O O O O Si O O O Si O O Si O O Si Si Si O O Si O O O Si Si O Si O O O Si O O Si Si O O Si O Si O Si O O O O Si Si O O Si O O Si O O Si O O O O O O O Si O O O Si O O O Hf O O O O O Hf O O Hf O O Hf O O O Hf O O O Hf O O O Hf O Hf O O O O O O O O O O O Hf O O Hf Hf Hf O O Hf O O Hf Hf Hf Hf Hf Hf Hf O O O Hf Hf Hf O O O O O O Hf O O O In Dy O In O O O Dy", "tags": "0100100010110011011101001011001101001001100010000001001000010111011011111122122211121122122121122121112221121222221121222221212221111111211112121111111111", "positions_angstrom": [[7.891, 5.193, 6.44], [9.425, 1.717, 10.44], [6.822, 0.282, 8.169], [1.609, 0.13, 8.12], [1.779, 2.034, 10.321], [0.536, 1.276, 5.998], [8.693, 3.921, 7.104], [8.406, 7.182, 8.141], [3.429, 9.294, 11.692], [0.491, 7.145, 8.033], [9.006, 4.562, 10.298], [7.876, 1.781, 9.977], [2.058, 3.404, 5.49], [9.74, 7.282, 9.08], [9.677, 6.067, 10.214], [6.982, 8.837, 10.058], [4.563, 2.6, 8.378], [2.343, 8.102, 11.542], [3.224, 2.168, 12.929], [7.826, 4.574, 11.467], [5.439, 8.671, 7.873], [9.92, 9.327, 11.329], [3.94, 5.146, 5.351], [1.858, 6.798, 5.76], [2.314, 4.806, 9.719], [4.308, 0.776, 6.05], [7.047, 8.61, 11.68], [0.875, 8.785, 11.866], [6.03, 9.64, 9.023], [7.02, 7.79, 5.967], [6.034, 9.774, 12.309], [1.858, 1.385, 13.115], [7.302, 1.797, 8.436], [9.826, 8.713, 9.827], [4.41, 7.724, 5.605], [0.564, 7.515, 6.437], [7.257, 4.216, 12.99], [9.622, 7.086, 5.809], [4.414, 2.258, 5.301], [2.7, 3.407, 10.461], [9.795, 0.47, 11.428], [1.221, 1.483, 8.922], [6.127, 2.892, 8.476], [3.434, 6.524, 6.087], [8.655, 8.54, 17.43], [3.928, 3.719, 7.424], [5.436, 10.142, 5.692], [4.317, 1.161, 7.641], [8.194, 6.815, 6.56], [3.628, 3.622, 5.835], [8.135, 2.38, 7.152], [0.879, 8.417, 14.691], [0.884, 2.815, 6.419], [3.536, 6.479, 7.697], [10.132, 1.314, 9.051], [1.424, 10.497, 6.498], [8.848, 4.271, 8.664], [2.868, 0.084, 5.762], [5.616, 8.594, 6.256], [9.856, 3.248, 10.852], [0.703, 9.109, 6.179], [7.675, 5.171, 14.249], [2.959, 3.559, 12.056], [4.948, 10.399, 9.964], [10.112, 3.799, 6.33], [4.067, 2.814, 9.862], [3.205, 6.167, 9.291], [1.507, 2.741, 7.935], [4.628, 5.985, 9.998], [8.605, 8.835, 12.166], [4.668, 10.32, 11.56], [2.407, 7.413, 10.063], [6.494, 5.888, 19.143], [3.323, 9.527, 14.731], [10.113, 0.665, 21.17], [8.365, 10.049, 20.883], [6.798, 1.081, 19.003], [6.613, 9.727, 22.694], [8.364, 7.326, 20.691], [8.361, 2.076, 20.683], [8.746, 2.44, 18.56], [2.859, 6.979, 12.655], [9.186, 6.123, 16.383], [4.862, 8.58, 22.272], [8.564, 4.396, 18.061], [4.352, 1.25, 12.196], [1.362, 8.582, 22.275], [1.362, 4.803, 20.885], [5.229, 0.188, 17.115], [4.862, 10.05, 20.88], [8.362, 3.327, 22.269], [9.691, 0.447, 14.707], [8.363, 4.801, 20.883], [1.284, 4.22, 15.857], [8.114, 6.529, 18.132], [3.114, 2.034, 22.639], [3.117, 7.286, 22.648], [5.624, 4.613, 13.079], [6.612, 5.914, 21.174], [9.859, 0.734, 19.014], [1.47, 7.57, 18.593], [1.26, 6.677, 16.836], [4.86, 4.802, 20.884], [6.609, 7.286, 22.642], [6.612, 2.035, 22.637], [3.136, 6.493, 19.017], [8.077, 1.572, 16.809], [4.859, 7.327, 20.688], [3.085, 0.775, 19.066], [4.86, 2.076, 20.683], [10.109, 2.033, 22.642], [1.362, 10.051, 20.882], [3.112, 0.665, 21.168], [1.359, 7.329, 20.693], [3.995, 7.991, 16.899], [5.903, 5.782, 15.042], [8.364, 8.579, 22.274], [3.066, 3.39, 15.945], [3.111, 9.728, 22.695], [1.359, 2.078, 20.685], [4.861, 3.327, 22.269], [10.114, 9.726, 22.698], [10.11, 7.284, 22.651], [0.046, 4.882, 17.233], [10.112, 5.917, 21.177], [1.248, 0.967, 18.24], [1.361, 3.329, 22.271], [6.614, 0.664, 21.167], [3.111, 5.917, 21.176], [7.988, 1.17, 14.815], [10.269, 6.284, 18.909], [0.165, 2.936, 18.074], [1.961, 1.474, 16.47], [7.264, 10.093, 17.574], [5.034, 7.142, 18.458], [4.953, 9.213, 15.611], [6.612, 4.475, 22.697], [6.435, 6.523, 16.825], [6.295, 8.666, 18.543], [6.975, 9.994, 15.459], [5.129, 7.486, 14.49], [10.112, 4.474, 22.699], [4.81, 1.564, 18.506], [3.11, 4.475, 22.699], [3.831, 2.543, 14.384], [7.563, 2.667, 13.507], [9.976, 7.996, 15.962], [2.721, 7.173, 15.006], [6.556, 7.183, 12.132], [4.806, 6.172, 11.972], [1.185, 9.42, 17.928], [4.27, 3.116, 17.531], [3.998, 5.189, 15.494], [1.378, 0.143, 14.686]]}, "structure_after_r2SCAN": {"cell_angstrom": [10.5, 10.5, 28.0], "elements": "O Si O O O O Si O O O Si O O Si O O Si Si Si O O Si O O O Si Si O Si O O O Si O O Si Si O O Si O Si O Si O O O O Si Si O O Si O O Si O O Si O O O O O O O Si O O O Si O O O Hf O O O O O Hf O O Hf O O Hf O O O Hf O O O Hf O O O Hf O Hf O O O O O O O O O O O Hf O O Hf Hf Hf O O Hf O O Hf Hf Hf Hf Hf Hf Hf O O O Hf Hf Hf O O O O O O Hf O O O In Dy O In O O O Dy", "tags": "0100100010110011011101001011001101001001100010000001001000010111011011111122122211121122122121122121112221121222221121222221212221111111211112121111111111", "positions_angstrom": [[7.891, 5.193, 6.44], [9.408, 1.711, 10.46], [6.822, 0.282, 8.169], [1.609, 0.13, 8.12], [1.77, 2.105, 10.311], [0.536, 1.276, 5.998], [8.693, 3.921, 7.104], [8.406, 7.182, 8.141], [3.284, 9.488, 11.679], [0.491, 7.145, 8.033], [9.07, 4.587, 10.258], [7.87, 1.779, 9.974], [2.058, 3.404, 5.49], [9.74, 7.282, 9.08], [9.79, 6.062, 10.181], [6.867, 8.74, 10.101], [4.563, 2.6, 8.378], [2.329, 8.18, 11.525], [3.322, 2.408, 12.854], [7.863, 4.734, 11.347], [5.439, 8.671, 7.873], [9.844, 9.292, 11.337], [3.94, 5.146, 5.351], [1.858, 6.798, 5.76], [2.264, 4.873, 9.636], [4.308, 0.776, 6.05], [6.91, 8.606, 11.734], [0.789, 8.702, 11.837], [6.03, 9.64, 9.023], [7.02, 7.79, 5.967], [5.964, 9.851, 12.265], [1.901, 1.76, 13.11], [7.302, 1.797, 8.436], [9.74, 8.723, 9.818], [4.41, 7.724, 5.605], [0.564, 7.515, 6.437], [7.466, 4.468, 12.928], [9.622, 7.086, 5.809], [4.414, 2.258, 5.301], [2.679, 3.487, 10.372], [9.726, 0.444, 11.456], [1.221, 1.483, 8.922], [6.127, 2.892, 8.476], [3.434, 6.524, 6.087], [8.88, 9.238, 17.263], [3.928, 3.719, 7.424], [5.436, 10.142, 5.692], [4.317, 1.161, 7.641], [8.194, 6.815, 6.56], [3.628, 3.622, 5.835], [8.135, 2.38, 7.152], [1.321, 8.935, 14.68], [0.884, 2.815, 6.419], [3.536, 6.479, 7.697], [10.141, 1.288, 9.09], [1.424, 10.497, 6.498], [8.848, 4.271, 8.664], [2.868, 0.084, 5.762], [5.616, 8.594, 6.256], [9.845, 3.245, 10.857], [0.703, 9.109, 6.179], [7.97, 5.553, 14.034], [3.074, 3.792, 11.932], [4.929, 10.417, 9.935], [10.112, 3.799, 6.33], [4.046, 2.854, 9.836], [3.196, 6.219, 9.271], [1.507, 2.741, 7.935], [4.619, 5.975, 9.969], [8.505, 8.787, 12.162], [4.604, 10.42, 11.53], [2.452, 7.488, 10.046], [6.826, 6.651, 18.943], [3.696, 10.357, 14.575], [10.418, 1.475, 20.978], [8.671, 10.859, 20.691], [7.115, 1.875, 18.822], [6.919, 10.537, 22.503], [8.669, 8.136, 20.499], [8.666, 2.886, 20.491], [9.06, 3.194, 18.352], [2.936, 7.102, 12.63], [9.564, 6.915, 16.069], [5.168, 9.39, 22.08], [8.863, 5.122, 17.749], [4.349, 1.4, 12.097], [1.667, 9.391, 22.084], [1.667, 5.613, 20.693], [5.532, 0.992, 16.973], [5.167, 10.86, 20.688], [8.667, 4.137, 22.077], [9.942, 0.444, 14.769], [8.668, 5.611, 20.691], [1.63, 4.92, 15.574], [8.404, 7.197, 17.803], [3.419, 2.844, 22.447], [3.422, 8.096, 22.456], [5.842, 4.721, 13.109], [6.918, 6.724, 20.982], [10.152, 1.501, 18.848], [1.77, 8.29, 18.364], [1.738, 7.177, 16.766], [5.165, 5.612, 20.692], [6.914, 8.096, 22.451], [6.917, 2.845, 22.445], [3.424, 7.182, 18.895], [8.486, 2.187, 16.616], [5.164, 8.137, 20.496], [3.407, 1.563, 18.888], [5.165, 2.886, 20.491], [10.414, 2.843, 22.45], [1.667, 10.861, 20.69], [3.417, 1.475, 20.976], [1.664, 8.139, 20.501], [4.117, 8.695, 16.846], [6.253, 6.481, 14.67], [8.669, 9.389, 22.082], [3.364, 4.004, 15.696], [3.416, 10.537, 22.504], [1.664, 2.888, 20.494], [5.166, 4.137, 22.077], [10.419, 10.536, 22.507], [10.415, 8.094, 22.459], [0.384, 5.616, 16.945], [10.417, 6.727, 20.985], [1.552, 1.718, 18.126], [1.666, 4.139, 22.079], [6.919, 1.474, 20.976], [3.416, 6.727, 20.984], [8.373, 1.56, 14.74], [10.55, 7.049, 18.684], [0.476, 3.698, 17.889], [2.222, 2.227, 16.362], [7.52, 10.789, 17.499], [5.286, 7.79, 18.283], [5.172, 9.884, 15.585], [6.917, 5.285, 22.505], [6.72, 7.139, 16.543], [6.438, 9.393, 18.295], [7.216, 10.576, 15.38], [5.286, 8.202, 14.514], [10.417, 5.284, 22.507], [5.113, 2.372, 18.323], [3.416, 5.285, 22.507], [4.001, 2.921, 14.225], [7.906, 2.958, 13.411], [10.055, 8.888, 15.577], [3.038, 7.626, 14.923], [6.328, 7.234, 12.353], [4.639, 5.9, 11.945], [1.485, 10.183, 17.673], [4.548, 3.882, 17.312], [4.402, 5.733, 15.131], [1.725, 0.638, 14.845]]}, "notes_on_the_results": {"known_limit": "Where our DFT code holds a lanthanide's 4f shell in the core, it uses pslibrary's PAW files with an added f projector. That projector was set by agreement with VASP, so a repeat in VASP isn't wholly independent. "}, "run_times": ["melt and quench of 2 cells with the learned potential PET-MAD, 64 runs (154 atoms): 1,740 to 5,097 s each on 4 vCPUs (AMD EPYC, Intel Xeon).", "r²SCAN relaxation in our DFT code, 128 runs (154 atoms): 79 to 1,364 s each on 16 vCPUs (AMD EPYC, Intel Xeon).", "HSE06 single point in our DFT code, 4 runs (154 atoms): 399 to 471 s each on 16 vCPUs (AMD EPYC)."]}